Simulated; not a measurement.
{"formula": "Fe2NiPdN", "space_group": "P4/mmm", "property": "electric field gradients and quadrupole couplings", "method": {"name": "r²SCAN", "program": "our DFT code", "known_error": "In our tests on 74 crystals, none a known magnet or with a U, 83 quadrupole couplings lay typically 10% from the measured ones, but small ones can be far off, and in four salts with nearly degenerate d orbitals Fe's Mössbauer splittings were mostly 1.6 to 3 times too large."}, "notes": ["The gradients are for atoms at rest. Vzz is the tensor's principal value of largest size. A coupling is the size of eQVzz/h, for the isotope's tabulated quadrupole moment Q (Stone, IAEA, INDC(NDS)-0833, 2021).", "The gradient at Ni is less sure than the known error says. In our repeats of gradients over 0.3 × 10²¹ V/m² that passed our other checks, our DFT code's and VASP's sizes differed by over a quarter at 17 of 48 sites of Ni and 12 of 44 of Ir, against 4% of all others.", "The gradients are those of the magnetic state, whose order, uneven filling of the orbitals or slight distortion can give a site a gradient or an asymmetry that the structure's symmetry forbids. Where it makes a site's atoms differ, the largest is given. An NQR line leaves out the hyperfine field of that order, which would split it.", "The remaining notes are on the crystal's structure and ground state.", "r²SCAN can give a metal moments that are too large, or that the real one lacks, and can choose the wrong order."], "caution": "Some of these results are doubtful; see the notes after them.", "values": {"sites": {"Fe": {"Vzz_1e21_V_per_m2": -7.04, "asymmetry": 0.8}, "Ni": {"Vzz_1e21_V_per_m2": 1.82, "asymmetry": 0.0, "isotope": "61Ni", "quadrupole_coupling_size_MHz": 7.14, "highest_NQR_line_MHz": 3.57}, "Pd": {"Vzz_1e21_V_per_m2": null}, "N": {"Vzz_1e21_V_per_m2": 0.66, "asymmetry": 0.0, "Vzz_axis": "along c (towards a neighbouring Ni)", "isotope": "14N", "quadrupole_coupling_size_MHz": 0.326, "highest_NQR_line_MHz": 0.244}}}, "structure": {"cell": {"a": 3.862, "c": 3.766}, "sites": [["Fe", "2e", 0, 0.5, 0.5], ["Ni", "1a", 0, 0, 0], ["Pd", "1c", 0.5, 0.5, 0], ["N", "1b", 0, 0, 0.5]], "relaxed_in": "r²SCAN", "starting_structure": "a calculated one from the Alexandria database"}, "ground_state": {"method": "r²SCAN", "program": "our DFT code", "energy_above_hull_meV_per_atom": 0, "magnetic_order": "ferromagnetic"}, "notes_on_the_results": {"notes": ["In 10²¹ V/m², Vzz comes out as +3.12 (asymmetry 0.00) at Pd. That isn't given as a value, since it's what is left of large parts that cancel, on which our codes have disagreed.", "By Löwdin's projections, N's p orbital along the axis of Vzz holds 1.47 electrons, and the two across it 1.49 each on average. These counts move charge from anions to cations, so they compare only between sites with like neighbours, and to about 0.03 electron. In our tests an imbalance of under 0.2 electron followed the gradient poorly.", "At Fe and Ni, a coarser mesh of k-points may change the gradient by up to a quarter, or by 0.04 × 10²¹ V/m² where it is small.", "Where the asymmetry is near 1, Vzz's sign and axis say little."]}, "run_times": {"this_property": ["Our DFT code, r²SCAN single point with electric field gradients (5 atoms, 6,750 k-points, spin-polarised): 41 s on 16 vCPUs (AMD EPYC).", "Our DFT code, r²SCAN single point with electric field gradients (5 atoms, 3,168 k-points, spin-polarised): 52 s on 4 vCPUs (AMD EPYC).", "Our DFT code, r²SCAN single point (5 atoms, 1,458 k-points, spin-polarised): 31 s on 4 vCPUs (AMD EPYC).", "Together these used 16 vCPU-minutes."]}}